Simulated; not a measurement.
{"compound": "In(iPr-guan)(NMe2)2", "formula": "C13H32InN5", "g_per_mol": 373.3, "ligands_with_charges_guessed_from_their_bond_lengths": {"iPr-guan": "CC(C)N=C(N(C)C)[N-]C(C)C, bound by 2 N in the start", "NMe2": "C[N-]C, bound by 1 N in the start"}, "crystal": "This packing is hypothetical. The start is the measured structure of Ga(iPr-guan)(NMe2)2 (at 203 K, Kenney et al., 2005, doi:10.1021/ic048433g; COD 4300828), with its Ga replaced by In. A real crystal of the compound, if there is one, may pack or join in another way, which would probably make it less volatile. As it's used here, it's in P2_1/c and is made of molecules, with 4 C13H32InN5 in a primitive cell.", "method": "Plane-wave PAW DFT in VASP 6.6.1, at 520 eV, without spin–orbit coupling. rev-vdW-DF2 relaxed the crystal, with its cell and in its starting symmetry unless a mode at Γ proved clearly unstable, and the free molecule. r²SCAN-D4, r²SCAN+rVV10 and, in all but the dearest crystals, PBE0-D4 are single points on those structures. The compound is taken to stay this crystal and to evaporate whole: melting, other crystal forms, the loss of a ligand and decomposition weren't calculated, so a value doesn't show that it can be sublimed. Each molecule is in a cube that keeps it over 9 Å from its images, with a dipole correction. The crystal's k-mesh is 2×2×1 for its energies, in a primitive cell of 8.6×13.9×15.5 Å, and repeats over at least 10.5 Å for its relaxation. PBE0's exact exchange is cut off at 7 Å in both phases. No larger or smaller molecule was tried in the vapour. Its vibrations weren't calculated, so it has no vapour pressure, and the crystal's stability is untested.", "known_errors": ["In a check against measurements, rev-vdW-DF2 met our marks for enthalpies and temperatures, but missed our mark for changes between like compounds. They're mostly halides, carbonyls, cyclopentadienyls and β-diketonates, with no amide or alkoxide. Some vibrations, single points and gases' shapes were redone after its first scores.", "On 69 measured crystals the enthalpy's mean error was 13% in rev-vdW-DF2, 13% in r²SCAN-D4, 19% in r²SCAN+rVV10 and 11% in PBE0-D4, with biases of +8%, +3%, +17% and +3%. Part of that is the measurements', as two of one compound differ by 13% on average, in the 39 that have several. In rev-vdW-DF2 the change between 92 like pairs was off by 14 kJ/mol (81% of its mean size), with the right sign in 40 of the 53 changes of 10 kJ/mol or more.", "On 29, the kelvins at which a measured pressure is reached were off by 8%, 12%, 8% and 12%, in that order of methods, and the pressures by a mean 1.0, 1.6, 1.0 and 1.7 powers of ten. For the 16 metal-organics, hypothetical packings included, log10 of the calculated pressure over the measured one averaged +1.2, +1.9, +0.1 and +2.4, and 9 M(acac)3's entropies of sublimation were 12 to 20% too high, which r²SCAN+rVV10's high enthalpies offset.", "Hypothetical packings were off by 24% in 25 enthalpies and 15% in 6 temperatures, in rev-vdW-DF2. The worst temperature, ZrBr4's, was off by -44%.", "A second DFT program, our DFT code, repeated 44 early crystals' static energies on the same structures. It differed by a mean 1.5% in r²SCAN+rVV10, but was always lower in rev-vdW-DF2: by 4 to 7% for compounds with carbon, and by up to 18% for halides.", "In small crystals, 680 eV (six tested) or finer grids (five) moved the static energies by 0.6% at most. Another 3 Å on the least vacuum and the mesh's least repeat (eleven) moved them by up to 0.3%, or 2% in SbI3. A larger cell for the vibrations moved six crystals' entropies by up to 1.6%, and their lowest optical modes by up to 7%, but in 39 whose first cell had forces of over 0.04 eV/Å it moved the entropy by up to 6%, and in 17 of those a low mode by 10 to 58%. ", "For a random 30 early molecules of over 35 atoms, a longer search of the gas's shapes, from another seed, gained at most 0.6 kJ/mol (0.3% of the static energy). "], "spin": {"net_unpaired_electrons": "0", "about": "No other spin of the crystal's own molecule was calculated."}, "sublimation": [{"change": "In(iPr-guan)(NMe2)2, crystal → In(iPr-guan)(NMe2)2, gas", "static_energy_kJ_per_mol": {"rev-vdW-DF2": 116.9, "r²SCAN-D4": 107.6, "r²SCAN+rVV10": 123.6, "PBE0-D4": 98.9, "range": "24.7 kJ/mol, 22% of their mean size"}, "enthalpy_at_298_K_kJ_per_mol_guessed_as_2RT_less": {"rev-vdW-DF2": 111.9, "r²SCAN-D4": 102.7, "r²SCAN+rVV10": 118.6, "PBE0-D4": 93.9, "range": "24.7 kJ/mol, 23% of their mean size"}}], "parts_of_the_first_static_energy_kJ_per_mol": {"parting_the_rigid_molecules_in_rev-vdW-DF2": 125.9, "their_relaxing_in_the_gas_in_rev-vdW-DF2": -9.0, "the_D4_term_of_r²SCAN-D4": 68.8, "the_D4_term_of_PBE0-D4": 109.4}, "in_rev-vdW-DF2": {"mean_bonds_Å": {"relaxed_crystal": {"In–N": 2.145}, "gas": {"In–N": 2.146}}, "crystal": {"density_g_per_cm3": 1.372, "short_contacts_between_molecules_Å": {"H···H": 2.19, "N···H": 2.67, "C···H": 2.84, "In···C": 4.36}, "space_group": "P2_1/c", "hall_symbol": "-P 2ybc", "cell_Å_and_degrees": [8.579, 13.857, 16.212, 90.0, 110.342, 90.0], "fractional_sites": "In 0.1255 0.9437 0.7476; N 0.7907 0.8311 0.8418; N 0.1960 0.0841 0.7870; N 0.2465 0.8885 0.6666; N 0.8656 0.9299 0.7410; N 0.0667 0.8379 0.8355; C 0.9047 0.8648 0.8068; C 0.6608 0.8939 0.8504; C 0.8090 0.7385 0.8862; C 0.1112 0.1355 0.8367; C 0.3657 0.1159 0.8073; C 0.2372 0.7850 0.6526; C 0.2274 0.9399 0.5857; C 0.7064 0.8963 0.5861; C 0.6627 0.0492 0.6595; C 0.1433 0.9002 0.9882; C 0.3450 0.8085 0.9365; C 0.7036 0.9415 0.6720; C 0.1630 0.8190 0.9284; H 0.6835 0.9685 0.8348; H 0.6651 0.8918 0.9193; H 0.5352 0.8722 0.8068; H 0.6839 0.7076 0.8726; H 0.8689 0.7449 0.9586; H 0.8795 0.6885 0.8598; H 0.0938 0.2127 0.8173; H 0.1802 0.1337 0.9094; H 0.9868 0.1046 0.8247; H 0.3713 0.1945 0.7943; H 0.4251 0.0773 0.7666; H 0.4444 0.1045 0.8777; H 0.3395 0.7606 0.6303; H 0.1187 0.7608 0.6017; H 0.2495 0.7463 0.7140; H 0.3271 0.9190 0.5600; H 0.2361 0.0186 0.5969; H 0.1070 0.9250 0.5314; H 0.7315 0.8183 0.5940; H 0.8046 0.9302 0.5663; H 0.5865 0.9069 0.5324; H 0.7590 0.0871 0.6409; H 0.6602 0.0821 0.7209; H 0.5413 0.0615 0.6076; H 0.0142 0.9065 0.9865; H 0.1785 0.9697 0.9662; H 0.2240 0.8884 0.0570; H 0.3587 0.7549 0.8893; H 0.3926 0.8786 0.9228; H 0.4228 0.7861 0.0034; H 0.6061 0.9046 0.6904; H 0.1241 0.7499 0.9497"}, "gas": {"In(iPr-guan)(NMe2)2": {"search": "The learned potential OrbMol-v2 relaxed 40 shaken starts, with any groups turned, and no other isomer tried. DFT relaxed the shape that it has in the crystal's start, and the potential's lowest. The second ended lower, by 0.5 kJ/mol.", "ligand_atoms_at_bonding_distance": "In has 4 N", "dipole_D": 4.98, "structure_Å": "In 0.695 -0.187 0.617; N -2.259 0.607 -2.005; N 1.956 1.301 1.289; N 1.002 -2.095 1.336; N 0.032 0.147 -1.485; N -1.457 0.236 0.220; C -1.250 0.336 -1.109; C -2.015 1.339 -3.233; C -3.624 0.176 -1.771; C 1.835 2.631 0.731; C 2.388 1.323 2.672; C 2.348 -2.595 1.531; C 0.076 -3.144 0.965; C -0.307 -1.840 -2.947; C 1.941 -0.728 -2.679; C -2.304 2.542 0.630; C -2.199 0.798 2.449; C 0.429 -0.512 -2.732; C -2.427 1.049 0.959; H -2.004 0.684 -4.124; H -1.056 1.868 -3.163; H -2.814 2.088 -3.372; H -3.638 -0.607 -1.003; H -4.033 -0.248 -2.705; H -4.285 1.006 -1.456; H 2.816 3.151 0.741; H 1.126 3.285 1.293; H 1.492 2.585 -0.316; H 1.706 1.903 3.338; H 3.391 1.793 2.762; H 2.461 0.303 3.079; H 2.765 -3.104 0.629; H 2.374 -3.342 2.353; H 3.037 -1.780 1.799; H 0.370 -3.687 0.034; H -0.935 -2.735 0.810; H 0.009 -3.910 1.766; H -0.098 -2.528 -2.111; H 0.023 -2.322 -3.881; H -1.397 -1.695 -3.004; H 2.198 -1.418 -1.856; H 2.465 0.224 -2.504; H 2.310 -1.167 -3.618; H -2.483 2.737 -0.438; H -1.292 2.902 0.878; H -3.032 3.130 1.212; H -2.268 -0.276 2.678; H -1.195 1.149 2.746; H -2.941 1.336 3.058; H 0.222 0.143 -3.601; H -3.461 0.727 0.727"}}}, "doubts": ["In is larger than Ga, and has few and small ligands here, so the real compound may well form bridges, and be far less volatile."], "run_times": ["r²SCAN single point on a molecule, to choose its spin, in VASP (51 atoms): 99 s on 16 vCPUs (Intel Xeon).", "rev-vdW-DF2 relaxation of a crystal and its cell in VASP (204 atoms): 1,568 s on 32 vCPUs (AMD EPYC).", "single points on a crystal, up to r²SCAN+rVV10, in VASP (204 atoms): 346 s on 32 vCPUs (AMD EPYC).", "single points on a crystal, up to PBE0, in VASP (204 atoms): 1,523 s on 32 vCPUs (AMD EPYC).", "rev-vdW-DF2 single point on a molecule in its crystal's shape, in VASP (51 atoms): 106 s on 16 vCPUs (Intel Xeon).", "a search of a molecule's shapes, with the learned potential OrbMol-v2 (51 atoms): 252 s on 8 vCPUs (AMD EPYC).", "rev-vdW-DF2 relaxation of a molecule in VASP, 2 runs (51 atoms): 730 to 1,270 s each on 16 vCPUs (AMD EPYC).", "single points on a molecule, up to r²SCAN+rVV10, in VASP (51 atoms): 444 s on 16 vCPUs (Intel Xeon).", "single points on a molecule, up to PBE0, in VASP (51 atoms): 805 s on 16 vCPUs (AMD EPYC)."]}